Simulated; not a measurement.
{"formula": "ZnTiSb2O6", "space_group": "P1", "property": "piezoelectric response", "method": {"name": "r²SCAN, from the Berry phases and stresses of strained cells, the Born charges and the vibrations at Γ, at 0 K", "program": "dft", "known_error": "In our tests of r²SCAN on three crystals like wurtzite, d₃₃ was 2 to 20% from the measured one, and a soft crystal's coefficients, or those whose electrons' and atoms' parts largely cancel, can be much further off."}, "notes": ["The coefficients are the independent ones of one domain, in Voigt's notation, with x along a and y in the plane of a and b. e is for a held strain, and d for a free crystal. Both change sign in the inverted crystal.", "The values leave out spin–orbit coupling.", "The remaining notes are on the crystal's structure and ground state.", "The gap in r²SCAN is typically 20 to 30% too narrow, by our tests."], "caution": "Some of these results are doubtful; see the notes after them.", "values": {"largest_longitudinal_e_C_per_m2": 4.01, "largest_longitudinal_d_pC_per_N": null, "largest_shear_d_pC_per_N": null, "size_of_hydrostatic_d_pC_per_N": null, "largest_longitudinal_g_mV_m_per_N": 220, "largest_thickness_coupling_k2_percent": 54.4, "largest_shear_thickness_coupling_k2_percent": 62.6, "largest_clamped_film_e31f_C_per_m2": 4.64, "largest_harvesting_figure_GPa": 30.9, "e_C_per_m2": {"e11": 3.15, "e12": 0.94, "e13": -0.66, "e14": -0.88, "e15": 1.61, "e16": -1.18, "e21": 0.19, "e22": -0.64, "e23": -0.51, "e24": 0.35, "e25": -0.06, "e26": 0.6, "e31": 0.14, "e32": -0.01, "e33": 1.33, "e34": -0.11, "e35": -0.58, "e36": -0.09}, "d_pC_per_N": null}, "structure": {"cell": {"a": 5.383, "b": 5.403, "c": 5.868, "alpha": 116.13, "beta": 113.65, "gamma": 91.84}, "sites": [["Zn", "1a", 0, 0, 0], ["Ti", "1a", 0.4858, 0.4484, 0.9703], ["Sb", "1a", 0.3461, 0.7213, 0.5621], ["Sb", "1a", 0.8652, 0.3061, 0.5548], ["O", "1a", 0.1335, 0.2289, 0.8601], ["O", "1a", 0.1585, 0.258, 0.4075], ["O", "1a", 0.178, 0.6877, 0.8367], ["O", "1a", 0.6268, 0.1341, 0.8705], ["O", "1a", 0.6402, 0.6235, 0.3508], ["O", "1a", 0.6665, 0.6425, 0.8399]], "relaxed_in": "r²SCAN", "starting_structure": "a calculated one from the Alexandria database"}, "ground_state": {"method": "r²SCAN", "program": "dft", "energy_above_hull_meV_per_atom": 77, "magnetic_order": "none"}, "notes_on_the_results": {"notes": ["Elastic constants, with the atoms free and no field: C₁₁ = 135, C₁₂ = 19.4, C₁₃ = 50.8, C₂₂ = 156, C₂₃ = 53.9, C₃₃ = 85.3, C₄₄ = 37.8, C₅₅ = 37.3 and C₆₆ = 19.2 GPa, among others.", "The longitudinal e is largest in size along (x, y, z) = (0.91, −0.32, 0.25), at +4.01 C/m². Of that, −0.16 comes from the electrons with the atoms held, and +4.17 from the atoms' shifts.", "A plate's most nearly longitudinal thickness vibration has a coupling k² of up to 54.4%, with the plate's normal along (x, y, z) = (0.72, −0.51, 0.47). Along it, the static permittivity with the cell held is 21.4, and the stiffness against stretching is 52 GPa. A shear thickness vibration's k² is up to 62.6%, with the normal along (x, y, z) = (−0.74, 0.55, 0.40). Its motion is along (x, y, z) = (0.46, −0.30, 0.84), with an e of 2.59 C/m² in size and a stiffness at zero field of 13.7 GPa. The static permittivity along that normal is 33.2.", "In a film that its substrate holds in the plane, the transverse coefficient e₃₁,f, which is the charge on its faces for a stretch in the plane, is up to 4.64 C/m² in size, with the film's normal along (x, y, z) = (0.96, −0.15, 0.24). With that normal, e₃₁,f is −4.64 C/m² for a stretch along (x, y, z) = (−0.12, 0.54, 0.84), against −1.42 for one across that. Of the −4.64, +0.08 comes from the electrons with the atoms held, and −4.72 from the atoms' shifts, to which the vibration at 69 cm⁻¹ (56% Sb and 31% O, by kinetic energy) gives −3.35. The harvesting figure e₃₁,f²/ε is up to 30.9 GPa, with the normal along (x, y, z) = (0.87, −0.27, 0.41), where e₃₁,f is 4.27 C/m² in size and the film's relative permittivity is 66.7.", "The strain coefficients d are too unsure to count one by one, since together they would change by more than a quarter with C₁₁, C₂₂, … C₆₆ each 1 GPa stiffer and the vibrations stiffer by their likely error. Most of that change comes from the vibrations, the lowest of which is at 69 cm⁻¹. So stiffened, the largest longitudinal d would be 117 pC/N and the largest shear coefficient would be 168 pC/N. A plate's largest voltage coefficient g is less sensitive, and is 220 mV m/N in size, with the field along (x, y, z) = (0.54, −0.70, 0.47). The hydrostatic coefficient is too unsure to count as a result, since a small error in the forces would change it by more than a quarter.", "Those oversensitive figures came out as follows: the largest longitudinal d 167.9 pC/N, the largest shear coefficient 240.5 pC/N and the hydrostatic coefficient 61.6 pC/N."]}, "run_times": {"this_property": ["r²SCAN DFPT Γ-point phonons, permittivity and Born charges with their ground state (10 atoms, 120 k-points, further k-points of its own for the field's response): 38 s on 16 vCPUs (AMD EPYC).", "r²SCAN single point with Berry-phase polarisation, 13 runs (10 atoms, 5×5×5 k-mesh): 10 to 25 s each on 4 vCPUs, summing to 2.8 min.", "Together these used 21 vCPU-minutes."]}}